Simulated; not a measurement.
{"fragment": "SiH3N(C(CH3)(NCH3))(CH3)", "formula": "SiC4H12N2", "face": "IrSi(011)", "about": "Part of a network of reactions for the thermal atomic layer deposition of IrSi on itself. The slab was cut from the crystal at rev-vdW-DF2's lattice (a = 5.556, b = 3.295, c = 6.265 Å), and is 7.4 Å thick, with its lowest 50% of atoms held and Si outermost. In rev-vdW-DF2 it had the lowest surface energy, by only 1 to 3%, of 38 endings of 9 low-index faces that aren't polar, each in its smallest cell, at chemical potentials midway between those of the film's equilibria with its two neighbouring solids. In rev-vdW-DF2's tests of this slab with Cl, CO and an adatom, a finer k-mesh than the energies' moved an energy of adsorption by up to 0.03 eV (1.6%), and more held layers by 0.07 eV (4.1%), where the percentages are of those energies' mean size.", "method": "Plane-wave PAW DFT. rev-vdW-DF2 made the structures and vibrations, from starts that learned potentials proposed, and r²SCAN+rVV10, optB88-vdW and RPBE are single points on those structures. optB88-vdW is close kin to rev-vdW-DF2, so their agreement shows little, and RPBE has no dispersion, so it binds large fragments too weakly. A star marks what is adsorbed. Each fragment is alone in its cell on a clean face, where a film that grows is crowded and rough. Energies are electronic, with no zero-point energy unless they say so. The slab is Ir48Si48, with its lowest 48 atoms held, in a cell of 1.57 nm² by 25 Å, with a dipole correction. Its k-mesh is 2×2 shifted for structures and 2×2 shifted for energies, which are extrapolated from a Gaussian smearing of 0.2 eV. Each energy had a search for lower electronic states. rev-vdW-DF2's also tested for a magnet, and the other methods have spin only where it found one. Free molecules and solids were relaxed in rev-vdW-DF2 too, in cells and meshes of their own, and each method has one cutoff for them and the slab. Atoms count as bonded within 1.22 times the sum of their covalent radii plus 0.1 Å, and hollows of different stacking aren't told apart. Wavenumbers are with the slab held still, so by the reduced mass the stretch of a bond to one of its atoms is too low, by up to about half where that atom is much the lighter.", "search": "The learned potential PET-MAD relaxed 112 starts, which were made by bringing the free molecule down onto the face, so a form that lies behind a barrier isn't among them. It then tried 96 changes to the lowest. Another learned potential relaxed 144 more starts. DFT relaxed 4 of the proposed structures.", "known_errors": ["Against 9 binding energies of H, O and small molecules on Ru, Rh and Ir, derived from measurements, the mean absolute error was 0.33 eV (29% of the mean size) in rev-vdW-DF2, 0.49 (43%) in r²SCAN+rVV10, 0.33 (29%) in optB88-vdW and 0.29 (25%) in RPBE. In rev-vdW-DF2, all of them were too strong. RPBE's error is mostly that of NH₃ and two alkanes, which it binds too weakly or not at all. In rev-vdW-DF2, 7 differences between them of over 0.2 eV (0.61 on average) were 25% off, and 100% had the right sign. So rev-vdW-DF2 missed our pass mark (0.2 eV and 25%, with differences under 50% off and 85% right in sign). Trends between faces are barely tested. No measured case had a halogen, a precursor or a large ligand, or was on Mo or a compound.", "A random 75 early fragments were searched again, about three times as hard and from another seed. In rev-vdW-DF2 that found a state over 0.1 eV lower (3% of a mean formation energy) in 6 of them, by at most 0.8 eV. The larger ones among them had had about 50 to 65 starts on PET-MAD, where later ones have 112."], "first_starts_that_became_something_else_on_PET-MAD": {"[CH3][N]1[SiH3]2[N]([CH3])[C]12[CH3]*": 28, "SiH2N(C(CH3)(NCH3))(CH3)* + H*": 28, "[CH3][N]1[SiH]2[N]([CH3])[C]12[CH3]* + 2 H*": 15, "SiHN(C(CH3)(NCH3))(CH3)* + 2 H*": 5, "others": 6}, "adsorption_energy_eV": {"reaction": "SiH3N(C(CH3)(NCH3))(CH3)(g) → SiH3N(C(CH3)(NCH3))(CH3)*", "rev-vdW-DF2": -1.75, "r²SCAN+rVV10": -2.03, "optB88-vdW": -1.81, "RPBE": -0.25, "range": "1.78 eV, 122% of their mean size (0.28 eV without RPBE)", "signs": "agree"}, "formation_energy_eV": {"reaction": "4 CH4(g) + 2 NH3(g) + SiH4(g) → SiH3N(C(CH3)(NCH3))(CH3)* + 7 H2(g)", "rev-vdW-DF2": 2.52, "r²SCAN+rVV10": 2.85, "optB88-vdW": 2.37, "RPBE": 5.02, "range": "2.65 eV, 83% of their mean size (0.48 eV without RPBE)", "signs": "agree"}, "desorption": {"about": "Whole, by detailed balance with an ideal gas, assuming that every collision sticks with no barrier, on 15 sites a nm². It may react sooner. The adsorbate's atoms vibrate harmonically on a rigid slab, with imaginary modes and those under 50 cm⁻¹ raised to that, which understates the entropy of what is loosely bound.", "°C": [200, 300, 400], "rev-vdW-DF2_zero_point_change_on_adsorbing_eV": 0.05, "free_energy_of_adsorption_at_10_Pa_eV": {"rev-vdW-DF2": [-0.27, 0.02, 0.31], "r²SCAN+rVV10": [-0.55, -0.25, 0.04], "optB88-vdW": [-0.33, -0.04, 0.26]}, "log10_rate_constant_per_s": {"rev-vdW-DF2": [0.9, 4.0, 6.1], "r²SCAN+rVV10": [-2.0, 1.6, 4.1], "optB88-vdW": [0.3, 3.5, 5.7], "range": [2.9, 2.4, 2.0]}, "unbound_at_this_structure_or_too_weakly_bound_for_a_rate_in": ["RPBE"]}, "in_rev-vdW-DF2": {"bonded": "N to 1 Si", "bonds_to_the_slab_Å": {"N5–Si(s)": [1.89]}, "own_bonds_Å": {"C1–N5": 1.47, "N5–C6": 1.33, "C6–C7": 1.49, "C6–N11": 1.35, "N11–C12": 1.47, "N11–Si16": 1.8, "Si16–H17": 1.48, "Si16–H18": 1.48, "Si16–H19": 1.5}, "bader_charge_e": -0.08, "bader_charges_e": {"C1": 0.29, "N5": -1.36, "C6": 1.02, "C7": 0.01, "N11": -1.42, "C12": 0.3, "Si16": 2.72}, "work_function_eV": {"clean": 4.95, "with_it": 3.78}, "largest_move_of_a_slab_atom_Å": 0.17, "wavenumbers_cm-1": "33 60 64 77 97 106 119 158 171 174 221 240 273 291 335 375 464 497 532 649 657 679 850 853 893 919 965 984 1026 1088 1096 1112 1130 1157 1337 1367 1373 1397 1407 1427 1438 1442 1448 1460 1512 2111 2161 2227 2880 2900 2924 2978 2995 3013 3018 3030 3074", "poses_and_their_eV_above_it_on_the_structures_mesh": [["N to 1 Si", 0.0], ["N to 1 Si", 0.02], ["N to 1 Si", 0.15]], "structure_Å": "C1 0.00 0.00 2.34; H2 0.02 -0.18 3.42; H3 0.97 0.39 1.99; H4 -0.17 -0.95 1.82; N5 -1.11 0.91 1.99; C6 -1.31 2.00 2.72; C7 -0.20 2.67 3.47; H8 0.31 3.36 2.77; H9 -0.56 3.24 4.33; H10 0.55 1.94 3.79; N11 -2.54 2.58 2.69; C12 -2.70 3.99 3.05; H13 -3.60 4.38 2.55; H14 -2.82 4.12 4.14; H15 -1.86 4.59 2.69; Si16 -4.05 1.61 2.81; H17 -5.03 2.03 1.78; H18 -3.69 0.17 2.78; H19 -4.55 2.00 4.17; Si(s) -1.60 0.89 0.16"}, "doubts": ["Some of these results are doubtful; see the notes after them."], "notes_on_the_results": {"doubts": ["In DFT 1 of its 4 starts didn't stay whole, and the lowest of those became SiH2N(C(CH3)(NCH3))(CH3)* + H*, so this minimum may be a high and short-lived one, whose energy is no guide to how strongly the face binds it."]}, "run_times": ["a search for a fragment's poses with the learned potential PET-MAD (115 atoms): 1,083 s on 16 vCPUs (AMD EPYC).", "relaxations with a learned potential, and not DFT (115 atoms): 31 s on one shared H100.", "rev-vdW-DF2 relaxation of a slab, 5 runs (96 to 115 atoms): 55 to 862 s each on 16 vCPUs (AMD EPYC, Intel Xeon).", "rev-vdW-DF2 single point on a slab, with a search for lower electronic states, 3 runs (96 to 115 atoms): 29 to 284 s each on 16 vCPUs (AMD EPYC).", "r²SCAN+rVV10 single point on a slab, with a search for lower electronic states, 2 runs (96 to 115 atoms): 116 to 228 s each on 16 vCPUs (AMD EPYC, Intel Xeon).", "optB88-vdW single point on a slab, with a search for lower electronic states, 2 runs (96 to 115 atoms): 31 to 141 s each on 16 vCPUs (AMD EPYC, Intel Xeon).", "RPBE single point on a slab, with a search for lower electronic states, 2 runs (96 to 115 atoms): 21 to 35 s each on 16 vCPUs (AMD EPYC).", "rev-vdW-DF2 force constants of an adsorbate by finite differences in the DFT code, 4 runs (115 atoms): 584 to 1,892 s each on 16 vCPUs (Intel Xeon)."]}